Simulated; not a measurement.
{"formula": "BaMg9Ga3", "space_group": "C2/m", "property": "orbital make-up of the electronic states", "method": {"name": "r²SCAN, with Löwdin's projections of the states", "program": "our DFT code", "known_error": "In our tests on 61 crystals, our DFT code and VASP agreed within 0.05 eV on a centre and 1 point on a share nine times in ten, but another choice of orbitals often changes a share by 10 to 60% of itself, and typically moves a centre by 0.1 eV, or by 0.3 for an early metal's d and 0.7 for a metal's p."}, "notes": ["Our DFT code projects the states on free atoms' orbitals, made orthogonal by Löwdin's method, and our own script averages over energy, so counts and shares are approximate.", "A shell's centre is the mean energy of the middle 80% of its filled states, over all its element's atoms, and its marks are the means around their 10% and 90% points. Its count includes its share of the bonds, so a formally empty shell has one too.", "Energies are from the Fermi level, and states are counted down to −17 eV. A shell may have gaps between its marks, so its centre is a mean and needn't be a level. Weight in a distant band can pull a mark far out, and the centre too.", "Densities of states are of both spins, and are converged to about 5%, except beside narrow peaks and in dips. Those at the Fermi level are averaged over about 0.1 eV, so beside a steep edge they take in its tail.", "The empty d shell of Ba is projected on for the shares, and not for the counts.", "The d shell of Ba is wide enough to take in part of the neighbours' states, so its weight at the Fermi level can be too high.", "These states are calculated without spin–orbit coupling, which would split Ba 5p."], "caution": "Some of these results are doubtful; see the notes after them.", "values": {"filled_shells": {"Ba 5p": {"electrons_per_atom": 6.0, "centre_eV": -13.68, "lower_mark_eV": -13.7, "upper_mark_eV": -13.6}, "Ga 4s": {"electrons_per_atom": 1.6, "centre_eV": -6.13, "lower_mark_eV": -8.4, "upper_mark_eV": -2.0}, "Ga 4p": {"electrons_per_atom": 3.4, "centre_eV": -2.56, "lower_mark_eV": -5.6, "upper_mark_eV": -0.6}}, "states_at_the_fermi_level_per_eV_per_atom": 0.35, "mean_states_per_eV_per_atom_in_ranges_from_the_fermi_level": {"−1.5 to 0 eV": 0.41, "−0.3 to 0 eV": 0.36, "0 to 0.3 eV": 0.34, "0 to 1.5 eV": 0.39}, "shares_at_the_fermi_level_percent": {"Ga 4p": 26, "Ba 5d": 17, "Ga 4s": 4, "the rest": 54}, "states_at_the_fermi_level_per_eV_per_atom_of_its_element": {"Ba 5d": 0.76, "Ga 4s": 0.062, "Ga 4p": 0.39}}, "structure": {"cell": {"a": 5.779, "b": 14.279, "c": 7.676, "beta": 112.03}, "sites": [["Ba", "2a", 0, 0, 0], ["Mg", "2c", 0, 0, 0.5], ["Mg", "8j", 0.1028, 0.3867, 0.2165], ["Mg", "8j", 0.1737, 0.179, 0.3486], ["Ga", "2d", 0, 0.5, 0.5], ["Ga", "4e", 0.25, 0.25, 0]], "relaxed_in": "r²SCAN", "starting_structure": "a calculated one from the Alexandria database"}, "ground_state": {"method": "r²SCAN", "program": "our DFT code", "energy_above_hull_meV_per_atom": 44, "magnetic_order": "none"}, "notes_on_the_results": {"notes": ["Within 1.5 eV of the Fermi level the density of states, per eV and atom and averaged over about 0.1 eV, is highest (0.48) at −0.50 eV. Within 1.5 eV of the Fermi level it is lowest (0.33) at +0.05 eV.", "The rest of the states lies in shells that aren't named, such as most elements' outer s, or in no orbital, as between the atoms. At the Fermi level it is so large that the named shells are a poor description. Most metals' empty p shells aren't projected on, so their neighbours' counts and shares take in part of that weight."]}, "run_times": {"this_property": ["Our DFT code, r²SCAN single point with density of states, 2 runs (13 atoms, 245 k-points, 1,521-point k-mesh for the density of states): 38 to 46 s each on 16 vCPUs (AMD EPYC).", "Of these, the runs added for the analysis of the shells (methods run: r²SCAN) used 10 vCPU-minutes.", "Of these, the runs added for the analysis of the Fermi level (methods run: r²SCAN) used 12 vCPU-minutes.", "A calculation may also rest on runs that weren't added for it."]}}